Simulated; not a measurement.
{"material": "Al on AlGaAs₂(001)", "family": "semiconductors under one contact", "design": {"semiconductor": "AlGaAs2", "face": "(001)", "contact": "Al"}, "name": "Al on AlGaAs₂(001)", "semiconductor": "AlGaAs2", "semiconductor_face": "(001)", "contact": "Al", "contact_structure": "fcc", "contact_space_group": "Fm-3m", "spin": "none, so any magnetic order is left out", "terminating_element": null, "segregated_element": null, "method": "Periodic cells of alternating semiconductor and contact, each with two interfaces and its own orientation of the contact, which takes the strain. The learned potential PET-MAD chose each cell's endings and arrangement. Our DFT code then relaxed all but the semiconductor's middle in r²SCAN (PAW, 480 eV). A barrier joins r²SCAN's Fermi level to the bulk's HSE06 band edges through the electrostatic potential in that middle, with spin–orbit coupling in the valence edge. It and the interface energy are means of the cell's two interfaces. The interface energy is against the bulk semiconductor and the strained contact, whose strain energy is the learned potential's, at the chemical potentials given, which are in the middle of any range that is left free, and against the pure element for any added atoms. That with no reservoir has each cell at the potentials that favour it least, of those that the two crystals allow with the difference between the two mixed elements held as given. A relaxation has settled once its forces are under 0.12 eV/Å and the next step promises under 0.03 eV, or once they are under 0.35 eV/Å and two steps have gained under 0.03 eV.", "check_against_measurements": {"summary": "The calculated electron barriers were compared with 84 published values, for cleanly laid metals and a few silicides on 16 semiconductors, and their difference between two semiconductors under one contact was 0.42 eV off (root mean square), or 0.38 eV without two partly finished cases. Diamond, SiC, GaN and ZnO were then set aside, as their barriers had been 0.6 to 1.2 eV off in separate checks of changing the contact, and on the other eleven it was 0.30 eV off, against 0.58 eV for predicting none, with barriers that were 0.16 eV too low on average, and nearly 0.4 eV on ZnS, ZnTe and CdTe. The difference between two contacts on one III–V crystal was worse than predicting none, and so was that between two nitrides or other such compounds on Si or Ge. On Ge, counting a later comparison, six of the seven contacts that were calculated under 0.35 eV measure 0.49 to 0.60. The ordered alloys, InAs, GaSb, AlSb, AlP, BP, BAs, BeTe, CdSe, the polar faces of CdS, compound contacts on any of these but Si and Ge, hole barriers, interface energies and the effect of changing the face are unchecked.", "properties": {"electron barrier": {"bar": "missed, with an error in a change of 0.42 eV, against a bar of 0.40 and 1.50 for predicting no change, once two partly finished cases are counted", "least_change_taken_as_resolved": "0.45 eV"}}, "failed": {"a barrier's change between two contacts on one III–V crystal": "an error in a change of 0.22 eV, against a bar of 0.40 and 0.17 for predicting no change", "a barrier's change between two nitrides or other such compounds on Si or Ge": "an error in a change of 0.36 eV, against a bar of 0.40 and 0.26 for predicting no change"}}, "notes": ["arsenic's chemical potential is against its layers as r²SCAN relaxed them, which lie much further apart than in grey arsenic", "every interface is clean and at 0 K; the search lets the outer 3 to 4 Å of each crystal mix, which for a reactive metal can take up most or all of the contact, as that may be only 11 Å thick", "the search is short and can miss the lowest arrangement, and the barriers have no image lowering or band bending", "the k-mesh is shifted to leave out the zone's centre, so states at a band's very edge aren't sampled; a negative barrier means that the Fermi level lies in the band, and its size is rough", "VASP supplied the band edges' small steps from the k-mesh to the true extrema, and the spin–orbit shift", "the two mixed elements' chemical potentials differ as the energies of formation of AlAs and GaAs do, or as nearly as the contact allows", "AlGaAs₂ is an ordered crystal, which stands for the alloy with equal parts", "a parent compound's calculated gap is 0.2 to 0.4 eV too narrow, so this crystal's is probably narrower than the real alloy's"], "caution": "Some of these results are doubtful; see the notes after them.", "electron_barrier_eV": 0.93, "hole_barrier_eV": 0.81, "hse06_band_gap_eV": 1.74, "interface_energy_J_per_m2": 0.79, "interface_energy_with_no_reservoir_J_per_m2": 0.79, "values_are": "means over the cells", "cells_without_a_result": 0, "barrier_standard_error_eV": 0.07, "barrier_standard_error_is": "from the 0.14 eV by which such a contact's cells usually scatter", "chemical_potentials_against_the_elements_eV": {"Al": 0.0, "Ga": 0.0, "As": -1.07}, "cells": [{"contact_face": "(100)", "contact_strains_percent": [0.5, 0.5], "area_angstrom2": 64.5, "formula": "Al68As32Ga16", "electron_barrier_eV": 0.94, "hole_barrier_eV": 0.8, "interface_energy_J_per_m2": 0.74, "k_mesh": [4, 4, 1], "largest_force_eV_per_angstrom": 0.08, "relaxation_settled": true, "thickest_mixed_layer_angstrom": 0.0, "contact_atoms": 52, "contact_atoms_over_3.6_angstrom_from_the_semiconductors": 36, "structure_from_the_learned_potential": {"lattice_angstrom": [[8.029, 0.0, 0.0], [0.0, 8.029, 0.0], [4.006, 2.003, 36.681]], "species": ["Al", "Al", "Al", "Al", "Al", "Al", "Al", "Al", "Al", "Al", "Al", "Al", "As", "As", "As", "As", "Al", "Al", "Al", "Al", "As", "As", "As", "As", "Ga", "Ga", "Ga", "Ga", "As", "As", "As", "As", "Al", "Al", "Al", "Al", "As", "As", "As", "As", "Ga", "Ga", "Ga", "Ga", "As", "As", "As", "As", "Al", "Al", "Al", "Al", "As", "As", "As", "As", "Ga", "Ga", "Ga", "Ga", "As", "As", "As", "As", "Al", "Al", "Al", "Al", "As", "As", "As", "As", "Ga", "Ga", "Ga", "Ga", "Al", "Al", "Al", "Al", "Al", "Al", "Al", "Al", "Al", "Al", "Al", "Al", "Al", "Al", "Al", "Al", "Al", "Al", "Al", "Al", "Al", "Al", "Al", "Al", "Al", "Al", "Al", "Al", "Al", "Al", "Al", "Al", "Al", "Al", "Al", "Al", "Al", "Al", "Al", "Al"], "cartesian_positions_angstrom": [[6.024, 4.017, -14.874], [2.009, 0.003, -14.874], [2.009, 4.017, -14.874], [6.024, 0.003, -14.874], [4.016, 6.026, -14.717], [8.031, 6.026, -14.717], [8.031, 2.011, -14.717], [4.016, 2.011, -14.717], [4.019, 4.019, -12.863], [4.019, 8.034, -12.863], [0.005, 4.019, -12.863], [0.005, 8.033, -12.863], [2.011, 4.022, -11.362], [6.026, 4.022, -11.363], [6.026, 8.036, -11.362], [2.011, 8.036, -11.361], [6.023, 2.016, -9.927], [2.008, 6.029, -9.925], [2.008, 2.016, -9.925], [6.023, 6.029, -9.927], [8.029, 2.011, -8.522], [4.016, 2.011, -8.522], [-0.0, 6.026, -8.522], [4.017, 6.026, -8.522], [0.002, 8.033, -7.089], [4.016, 8.033, -7.089], [0.002, 4.019, -7.09], [4.016, 4.018, -7.09], [6.024, 0.0, -5.669], [6.024, 4.015, -5.67], [2.009, 0.0, -5.668], [2.01, 4.015, -5.668], [6.022, 6.022, -4.256], [6.022, 2.007, -4.256], [2.007, 6.022, -4.256], [2.007, 2.007, -4.256], [0.0, 6.022, -2.844], [0.0, 2.007, -2.844], [4.015, 6.022, -2.844], [4.015, 2.007, -2.844], [0.0, 0.0, -1.422], [0.0, 4.015, -1.422], [4.015, 0.0, -1.422], [4.015, 4.015, -1.422], [6.022, 0.0, 0.0], [6.022, 4.015, 0.0], [2.007, 0.0, 0.0], [2.007, 4.015, 0.0], [6.022, 6.022, 1.411], [6.022, 2.007, 1.411], [2.007, 6.022, 1.411], [2.007, 2.007, 1.411], [0.0, 6.022, 2.822], [0.0, 2.007, 2.822], [4.015, 6.022, 2.822], [4.015, 2.007, 2.822], [0.0, 0.0, 4.245], [0.0, 4.015, 4.245], [4.015, 0.0, 4.245], [4.015, 4.015, 4.245], [6.023, -0.004, 5.68], [6.023, 4.011, 5.68], [2.008, -0.004, 5.68], [2.008, 4.011, 5.68], [6.022, 6.018, 7.084], [6.022, 2.003, 7.084], [2.007, 2.003, 7.084], [2.007, 6.018, 7.084], [8.029, 1.998, 8.512], [8.029, 6.012, 8.512], [4.014, 6.012, 8.512], [4.014, 1.998, 8.512], [8.028, 8.02, 10.023], [8.028, 4.006, 10.023], [4.013, 8.02, 10.023], [4.013, 4.006, 10.023], [2.0, 8.022, 11.813], [6.014, 4.007, 11.813], [6.014, 8.022, 11.813], [2.0, 4.007, 11.813], [8.023, 6.014, 11.986], [4.008, 2.0, 11.986], [8.023, 2.0, 11.986], [4.008, 6.014, 11.986], [2.001, 2.004, 13.857], [2.001, 6.018, 13.857], [6.015, 2.004, 13.857], [6.015, 6.018, 13.857], [4.007, 4.009, 13.932], [8.022, 8.024, 13.932], [8.022, 4.009, 13.932], [4.007, 8.024, 13.932], [4.007, 2.002, 15.886], [1.999, 8.025, 15.897], [4.007, 6.017, 15.886], [1.999, 4.011, 15.897], [8.021, 2.002, 15.886], [6.014, 8.025, 15.897], [8.021, 6.017, 15.886], [6.014, 4.011, 15.897], [2.0, 2.003, 17.874], [8.022, 8.025, 17.904], [2.0, 6.018, 17.874], [8.022, 4.01, 17.904], [6.014, 2.003, 17.874], [4.007, 8.025, 17.904], [6.014, 6.018, 17.874], [4.007, 4.01, 17.904], [8.022, 2.004, 19.858], [6.014, 8.028, 19.92], [8.022, 6.019, 19.858], [6.014, 4.013, 19.92], [4.007, 2.004, 19.858], [2.0, 8.028, 19.92], [4.007, 6.019, 19.858], [2.0, 4.013, 19.92]]}, "structure_relaxed_in_r2scan": {"lattice_angstrom": [[8.029, 0.0, 0.0], [0.0, 8.029, 0.0], [4.006, 1.999, 36.767]], "species": ["Al", "Al", "Al", "Al", "Al", "Al", "Al", "Al", "Al", "Al", "Al", "Al", "As", "As", "As", "As", "Al", "Al", "Al", "Al", "As", "As", "As", "As", "Ga", "Ga", "Ga", "Ga", "As", "As", "As", "As", "Al", "Al", "Al", "Al", "As", "As", "As", "As", "Ga", "Ga", "Ga", "Ga", "As", "As", "As", "As", "Al", "Al", "Al", "Al", "As", "As", "As", "As", "Ga", "Ga", "Ga", "Ga", "As", "As", "As", "As", "Al", "Al", "Al", "Al", "As", "As", "As", "As", "Ga", "Ga", "Ga", "Ga", "Al", "Al", "Al", "Al", "Al", "Al", "Al", "Al", "Al", "Al", "Al", "Al", "Al", "Al", "Al", "Al", "Al", "Al", "Al", "Al", "Al", "Al", "Al", "Al", "Al", "Al", "Al", "Al", "Al", "Al", "Al", "Al", "Al", "Al", "Al", "Al", "Al", "Al", "Al", "Al"], "cartesian_positions_angstrom": [[6.024, 4.016, -14.853], [2.009, 0.002, -14.853], [2.009, 4.016, -14.853], [6.024, 0.002, -14.853], [4.016, 6.023, -14.732], [8.031, 6.023, -14.732], [8.031, 2.009, -14.732], [4.016, 2.009, -14.732], [4.016, 4.016, -12.869], [4.016, 8.03, -12.869], [0.001, 4.016, -12.869], [0.001, 8.03, -12.869], [2.008, 4.017, -11.369], [6.023, 4.016, -11.368], [6.023, 8.031, -11.368], [2.008, 8.031, -11.369], [6.022, 2.009, -9.937], [2.007, 6.024, -9.939], [2.007, 2.009, -9.939], [6.022, 6.024, -9.937], [8.03, 2.01, -8.52], [4.014, 2.01, -8.52], [0.001, 6.024, -8.52], [4.014, 6.024, -8.52], [-0.0, 8.031, -7.098], [4.016, 8.031, -7.098], [-0.0, 4.016, -7.098], [4.016, 4.016, -7.098], [6.022, 0.0, -5.672], [6.022, 4.015, -5.672], [2.008, 0.0, -5.673], [2.008, 4.015, -5.673], [6.022, 6.022, -4.256], [6.022, 2.007, -4.256], [2.007, 6.022, -4.256], [2.007, 2.007, -4.256], [0.0, 6.022, -2.844], [0.0, 2.007, -2.844], [4.015, 6.022, -2.844], [4.015, 2.007, -2.844], [0.0, 0.0, -1.422], [0.0, 4.015, -1.422], [4.015, 0.0, -1.422], [4.015, 4.015, -1.422], [6.022, 0.0, 0.0], [6.022, 4.015, 0.0], [2.007, 0.0, 0.0], [2.007, 4.015, 0.0], [6.022, 6.022, 1.411], [6.022, 2.007, 1.411], [2.007, 6.022, 1.411], [2.007, 2.007, 1.411], [0.0, 6.022, 2.822], [0.0, 2.007, 2.822], [4.015, 6.022, 2.822], [4.015, 2.007, 2.822], [0.0, 0.0, 4.245], [0.0, 4.015, 4.245], [4.015, 0.0, 4.245], [4.015, 4.015, 4.245], [6.022, -0.002, 5.668], [6.022, 4.012, 5.668], [2.007, -0.002, 5.668], [2.007, 4.012, 5.668], [6.021, 6.02, 7.083], [6.021, 2.005, 7.083], [2.007, 2.005, 7.083], [2.007, 6.02, 7.083], [8.028, 2.003, 8.496], [8.028, 6.018, 8.496], [4.014, 6.018, 8.496], [4.014, 2.003, 8.496], [8.028, 8.025, 10.009], [8.028, 4.01, 10.009], [4.013, 8.025, 10.009], [4.013, 4.01, 10.009], [2.003, 8.023, 11.774], [6.018, 4.009, 11.774], [6.018, 8.023, 11.774], [2.003, 4.009, 11.774], [8.024, 6.016, 11.932], [4.009, 2.001, 11.932], [8.024, 2.001, 11.932], [4.009, 6.016, 11.932], [2.002, 2.002, 13.834], [2.002, 6.016, 13.834], [6.016, 2.002, 13.834], [6.016, 6.016, 13.834], [4.009, 4.009, 13.908], [8.024, 8.024, 13.908], [8.024, 4.009, 13.908], [4.009, 8.024, 13.908], [4.009, 2.002, 15.833], [2.001, 8.024, 15.879], [4.009, 6.016, 15.833], [2.001, 4.009, 15.879], [8.024, 2.002, 15.833], [6.016, 8.024, 15.879], [8.024, 6.016, 15.833], [6.016, 4.009, 15.879], [2.001, 2.002, 17.961], [8.023, 8.024, 17.971], [2.001, 6.016, 17.961], [8.023, 4.009, 17.971], [6.016, 2.001, 17.961], [4.009, 8.024, 17.971], [6.016, 6.016, 17.961], [4.009, 4.009, 17.971], [8.023, 2.003, 19.912], [6.015, 8.024, 19.979], [8.023, 6.017, 19.912], [6.015, 4.009, 19.979], [4.008, 2.003, 19.912], [2.001, 8.024, 19.979], [4.008, 6.017, 19.912], [2.001, 4.009, 19.979]]}}, {"contact_face": "(110)", "contact_strains_percent": [0.5, -5.2], "area_angstrom2": 64.5, "formula": "Al66As32Ga19", "electron_barrier_eV": 0.95, "hole_barrier_eV": 0.79, "interface_energy_J_per_m2": 0.76, "k_mesh": [6, 2, 1], "largest_force_eV_per_angstrom": 0.056, "relaxation_settled": true, "thickest_mixed_layer_angstrom": 0.0, "contact_atoms": 50, "contact_atoms_over_3.6_angstrom_from_the_semiconductors": 25, "structure_from_the_learned_potential": {"lattice_angstrom": [[4.015, 4.015, 0.0], [-8.029, 8.029, 0.0], [2.55, -2.582, 37.0]], "species": ["Al", "Al", "Al", "Al", "Al", "Al", "Al", "Al", "Al", "Al", "Al", "Al", "Ga", "Ga", "Ga", "Ga", "Al", "Al", "Al", "As", "As", "As", "As", "Al", "Al", "Al", "Al", "As", "As", "As", "As", "Ga", "Ga", "Ga", "Ga", "As", "As", "As", "As", "Al", "Al", "Al", "Al", "As", "As", "As", "As", "Ga", "Ga", "Ga", "Ga", "As", "As", "As", "As", "Al", "Al", "Al", "Al", "As", "As", "As", "As", "Ga", "Ga", "Ga", "Ga", "As", "As", "As", "As", "Al", "Al", "Al", "Al", "As", "As", "As", "As", "Ga", "Al", "Al", "Al", "Al", "Ga", "Ga", "Al", "Al", "Al", "Al", "Al", "Al", "Al", "Al", "Al", "Al", "Al", "Al", "Al", "Al", "Al", "Al", "Al", "Al", "Al", "Al", "Al", "Al", "Al", "Al", "Al", "Al", "Al", "Al", "Al", "Al", "Al"], "cartesian_positions_angstrom": [[-4.0, 10.05, -17.034], [-6.013, 8.043, -16.958], [-3.27, 5.286, -16.885], [-0.727, 2.772, -16.891], [-1.295, 7.346, -16.876], [1.326, 4.737, -16.863], [-3.691, 7.717, -15.572], [1.703, 2.349, -15.549], [-1.688, 9.721, -15.54], [-0.293, 0.333, -15.548], [-0.966, 5.089, -15.262], [0.995, 6.995, -15.244], [-4.016, 10.034, -14.248], [-3.435, 5.527, -14.134], [-0.555, 2.53, -14.132], [-0.062, 0.182, -12.841], [-3.958, 7.844, -12.819], [0.074, 7.416, -12.65], [-0.065, 4.644, -12.651], [-6.027, 8.036, -11.462], [-1.985, 8.002, -11.373], [1.988, 4.059, -11.373], [-2.002, 4.021, -11.235], [-2.021, 10.049, -9.984], [-6.013, 10.04, -9.988], [-1.954, 2.001, -9.867], [-2.054, 6.042, -9.867], [-4.018, 10.039, -8.559], [0.003, 6.026, -8.517], [-4.069, 6.041, -8.507], [0.056, 1.998, -8.503], [-4.0, 12.034, -7.096], [-4.027, 8.046, -7.095], [-0.009, 8.032, -7.089], [0.013, 4.022, -7.087], [-2.017, 8.031, -5.668], [-6.02, 8.03, -5.66], [2.022, 4.014, -5.667], [-2.006, 4.015, -5.671], [-2.007, 6.022, -4.256], [-2.007, 10.037, -4.256], [2.007, 2.007, -4.256], [2.007, 6.022, -4.256], [0.0, 6.022, -2.844], [-4.015, 6.022, -2.844], [-4.015, 10.037, -2.844], [0.0, 2.007, -2.844], [0.0, 8.029, -1.422], [-4.015, 8.029, -1.422], [0.0, 0.0, -1.422], [0.0, 4.015, -1.422], [-2.007, 8.029, 0.0], [-6.022, 8.029, 0.0], [2.007, 4.015, 0.0], [-2.007, 4.015, 0.0], [-2.007, 6.022, 1.411], [-2.007, 10.037, 1.411], [2.007, 2.007, 1.411], [2.007, 6.022, 1.411], [0.0, 6.022, 2.822], [-4.015, 6.022, 2.822], [-4.015, 10.037, 2.822], [0.0, 2.007, 2.822], [0.0, 8.029, 4.245], [-4.015, 8.029, 4.245], [0.0, 0.0, 4.245], [0.0, 4.015, 4.245], [-2.021, 8.087, 5.671], [-6.014, 8.007, 5.698], [2.015, 3.95, 5.656], [-2.008, 4.025, 5.682], [-1.98, 1.949, 7.002], [-2.052, 6.09, 7.044], [-5.981, 9.997, 7.114], [-2.012, 10.05, 7.166], [0.009, 6.112, 8.384], [-0.01, 1.972, 8.46], [-3.991, 6.0, 8.581], [-4.017, 10.038, 8.643], [-0.695, 4.112, 9.558], [-3.346, 3.958, 9.907], [-3.858, 7.981, 10.032], [3.766, 4.075, 10.035], [1.328, 4.611, 11.34], [-1.572, 7.571, 11.38], [-6.074, 8.075, 11.474], [-0.841, 2.688, 11.616], [-3.228, 3.226, 12.665], [-1.228, 5.208, 12.692], [3.626, 4.298, 12.815], [-3.808, 7.812, 12.833], [-1.796, 9.813, 12.82], [1.639, 2.355, 12.823], [1.182, 4.842, 14.141], [-3.476, 5.486, 14.239], [-1.452, 7.482, 14.276], [-0.785, 2.771, 14.272], [-4.089, 10.088, 14.302], [-6.131, 8.116, 14.326], [-0.476, 0.44, 15.697], [-5.779, 5.787, 15.74], [-3.124, 3.124, 15.668], [1.56, 2.484, 15.662], [-3.781, 7.777, 15.756], [-1.119, 5.131, 15.657], [-4.133, 10.146, 17.161], [-1.43, 7.454, 17.172], [1.209, 4.805, 17.149], [-6.158, 8.177, 17.161], [-3.44, 5.447, 17.189], [-0.767, 2.773, 17.134], [-3.832, 7.834, 18.635], [-1.087, 5.08, 18.607], [1.558, 2.471, 18.63], [-5.827, 5.839, 18.612], [-3.076, 3.093, 18.63], [-0.455, 0.438, 18.613]]}, "structure_relaxed_in_r2scan": {"lattice_angstrom": [[4.015, 4.015, 0.0], [-8.029, 8.029, 0.0], [2.501, -2.582, 36.91]], "species": ["Al", "Al", "Al", "Al", "Al", "Al", "Al", "Al", "Al", "Al", "Al", "Al", "Ga", "Ga", "Ga", "Ga", "Al", "Al", "Al", "As", "As", "As", "As", "Al", "Al", "Al", "Al", "As", "As", "As", "As", "Ga", "Ga", "Ga", "Ga", "As", "As", "As", "As", "Al", "Al", "Al", "Al", "As", "As", "As", "As", "Ga", "Ga", "Ga", "Ga", "As", "As", "As", "As", "Al", "Al", "Al", "Al", "As", "As", "As", "As", "Ga", "Ga", "Ga", "Ga", "As", "As", "As", "As", "Al", "Al", "Al", "Al", "As", "As", "As", "As", "Ga", "Al", "Al", "Al", "Al", "Ga", "Ga", "Al", "Al", "Al", "Al", "Al", "Al", "Al", "Al", "Al", "Al", "Al", "Al", "Al", "Al", "Al", "Al", "Al", "Al", "Al", "Al", "Al", "Al", "Al", "Al", "Al", "Al", "Al", "Al", "Al", "Al", "Al"], "cartesian_positions_angstrom": [[-3.984, 10.038, -17.009], [-5.994, 8.039, -16.934], [-3.298, 5.327, -16.861], [-0.675, 2.742, -16.878], [-1.299, 7.374, -16.842], [1.344, 4.705, -16.821], [-3.678, 7.716, -15.547], [1.713, 2.328, -15.531], [-1.7, 9.733, -15.519], [-0.286, 0.315, -15.515], [-0.975, 5.11, -15.284], [0.978, 7.003, -15.284], [-4.036, 10.006, -14.232], [-3.457, 5.504, -14.132], [-0.566, 2.585, -14.165], [-0.074, 0.153, -12.845], [-3.955, 7.828, -12.804], [0.069, 7.404, -12.649], [-0.083, 4.651, -12.641], [-6.031, 8.034, -11.458], [-1.985, 8.001, -11.363], [1.977, 4.057, -11.37], [-2.016, 4.022, -11.226], [-2.022, 10.049, -9.983], [-6.014, 10.035, -9.99], [-1.954, 1.998, -9.875], [-2.06, 6.042, -9.872], [-4.018, 10.039, -8.551], [0.0, 6.023, -8.511], [-4.068, 6.04, -8.496], [0.053, 1.997, -8.498], [-4.001, 12.032, -7.097], [-4.03, 8.046, -7.095], [-0.01, 8.029, -7.091], [0.01, 4.02, -7.09], [-2.019, 8.03, -5.671], [-6.024, 8.03, -5.662], [2.019, 4.015, -5.671], [-2.007, 4.015, -5.675], [-2.007, 6.022, -4.256], [-2.007, 10.037, -4.256], [2.007, 2.007, -4.256], [2.007, 6.022, -4.256], [0.0, 6.022, -2.844], [-4.015, 6.022, -2.844], [-4.015, 10.037, -2.844], [0.0, 2.007, -2.844], [0.0, 8.029, -1.422], [-4.015, 8.029, -1.422], [0.0, 0.0, -1.422], [0.0, 4.015, -1.422], [-2.007, 8.029, 0.0], [-6.022, 8.029, 0.0], [2.007, 4.015, 0.0], [-2.007, 4.015, 0.0], [-2.007, 6.022, 1.411], [-2.007, 10.037, 1.411], [2.007, 2.007, 1.411], [2.007, 6.022, 1.411], [0.0, 6.022, 2.822], [-4.015, 6.022, 2.822], [-4.015, 10.037, 2.822], [0.0, 2.007, 2.822], [0.0, 8.029, 4.245], [-4.015, 8.029, 4.245], [0.0, 0.0, 4.245], [0.0, 4.015, 4.245], [-2.019, 8.086, 5.668], [-6.014, 8.007, 5.688], [2.015, 3.948, 5.647], [-2.003, 4.028, 5.673], [-1.971, 1.948, 7.0], [-2.04, 6.086, 7.058], [-5.969, 9.996, 7.118], [-2.011, 10.054, 7.17], [0.035, 6.113, 8.386], [0.002, 1.97, 8.447], [-3.987, 6.01, 8.575], [-4.013, 10.046, 8.651], [-0.743, 4.125, 9.531], [-3.351, 3.968, 9.894], [-3.866, 7.978, 10.04], [3.799, 4.094, 10.039], [1.283, 4.664, 11.393], [-1.539, 7.571, 11.428], [-6.066, 8.034, 11.48], [-0.808, 2.695, 11.59], [-3.188, 3.18, 12.699], [-1.208, 5.159, 12.733], [3.624, 4.332, 12.822], [-3.809, 7.834, 12.847], [-1.81, 9.821, 12.861], [1.651, 2.371, 12.798], [1.218, 4.804, 14.169], [-3.465, 5.472, 14.23], [-1.454, 7.468, 14.261], [-0.768, 2.777, 14.256], [-4.126, 10.132, 14.304], [-6.152, 8.146, 14.317], [-0.487, 0.454, 15.707], [-5.805, 5.795, 15.717], [-3.111, 3.104, 15.635], [1.54, 2.491, 15.69], [-3.8, 7.796, 15.715], [-1.112, 5.11, 15.641], [-4.157, 10.156, 17.152], [-1.447, 7.448, 17.119], [1.208, 4.803, 17.142], [-6.181, 8.177, 17.157], [-3.456, 5.443, 17.126], [-0.779, 2.766, 17.123], [-3.836, 7.813, 18.567], [-1.123, 5.077, 18.547], [1.529, 2.482, 18.623], [-5.84, 5.821, 18.561], [-3.117, 3.094, 18.556], [-0.491, 0.436, 18.614]]}}, {"contact_face": "(100)", "contact_strains_percent": [0.5, 0.5], "area_angstrom2": 80.6, "formula": "Al91As40Ga24", "electron_barrier_eV": 0.91, "hole_barrier_eV": 0.83, "interface_energy_J_per_m2": 0.85, "k_mesh": [4, 4, 1], "largest_force_eV_per_angstrom": 0.039, "relaxation_settled": true, "thickest_mixed_layer_angstrom": 0.0, "contact_atoms": 70, "contact_atoms_over_3.6_angstrom_from_the_semiconductors": 40, "structure_from_the_learned_potential": {"lattice_angstrom": [[4.015, 8.029, 0.0], [-8.029, 4.015, 0.0], [4.783, 1.871, 38.902]], "species": ["Al", "Al", "Al", "Al", "Al", "Al", "Al", "Al", "Al", "Al", "Ga", "Ga", "Al", "Al", "Al", "Al", "Al", "Al", "Al", "Al", "Ga", "Al", "Ga", "Ga", "Al", "As", "As", "As", "As", "As", "Al", "Al", "Al", "Al", "Al", "As", "As", "As", "As", "As", "Ga", "Ga", "Ga", "Ga", "Ga", "As", "As", "As", "As", "As", "Al", "Al", "Al", "Al", "Al", "As", "As", "As", "As", "As", "Ga", "Ga", "Ga", "Ga", "Ga", "As", "As", "As", "As", "As", "Al", "Al", "Al", "Al", "Al", "As", "As", "As", "As", "As", "Ga", "Ga", "Ga", "Ga", "Ga", "As", "As", "As", "As", "As", "Al", "Al", "Al", "Al", "Al", "As", "As", "As", "As", "As", "Al", "Ga", "Ga", "Al", "Ga", "Ga", "Al", "Al", "Al", "Al", "Al", "Al", "Al", "Al", "Al", "Al", "Al", "Al", "Al", "Al", "Al", "Al", "Al", "Al", "Al", "Al", "Al", "Al", "Al", "Al", "Al", "Al", "Al", "Al", "Al", "Al", "Al", "Al", "Al", "Al", "Al", "Al", "Al", "Al", "Al", "Al", "Al", "Al", "Al", "Al", "Al", "Al", "Al", "Al", "Al"], "cartesian_positions_angstrom": [[2.385, 5.944, -16.935], [-0.42, 6.3, -16.921], [-2.809, 9.496, -16.914], [-0.012, 9.113, -16.891], [-0.832, 3.498, -16.841], [-6.06, 7.118, -16.823], [-1.193, 0.698, -16.834], [-3.257, 6.669, -16.84], [-3.654, 3.893, -16.831], [-6.419, 4.31, -16.816], [-4.451, 8.454, -15.045], [-1.558, 7.782, -14.925], [-3.985, 11.144, -14.884], [0.719, 4.769, -14.907], [-5.27, 2.6, -14.886], [-7.622, 5.94, -14.821], [-2.46, 2.259, -14.866], [1.211, 7.479, -14.952], [-2.056, 5.049, -14.82], [-4.792, 5.559, -14.718], [0.037, 3.486, -12.713], [-0.01, 8.762, -12.895], [0.019, 0.485, -12.671], [-4.082, 7.526, -12.772], [-3.976, 3.77, -12.806], [-2.001, 8.038, -11.46], [1.95, 8.12, -11.396], [-6.011, 7.976, -11.303], [-1.978, 3.989, -11.348], [-5.988, 4.042, -11.321], [2.0, 6.062, -9.994], [-1.948, 6.055, -9.977], [-2.076, 10.024, -9.96], [-2.02, 2.011, -9.87], [-5.986, 6.011, -9.85], [0.023, 6.032, -8.54], [-0.05, 10.036, -8.535], [-4.052, 10.046, -8.535], [-3.948, 6.026, -8.521], [0.004, 2.004, -8.49], [-4.009, 4.013, -7.096], [-0.004, 8.038, -7.097], [-4.011, 8.036, -7.098], [0.008, 4.023, -7.09], [-4.019, 12.041, -7.077], [-6.016, 4.015, -5.668], [2.014, 4.016, -5.67], [2.0, 8.028, -5.666], [-2.003, 4.013, -5.67], [-2.006, 8.031, -5.67], [-2.007, 10.037, -4.256], [-6.022, 6.022, -4.256], [2.007, 6.022, -4.256], [-2.007, 2.007, -4.256], [-2.007, 6.022, -4.256], [0.0, 10.037, -2.844], [-4.015, 6.022, -2.844], [-4.015, 10.037, -2.844], [0.0, 2.007, -2.844], [0.0, 6.022, -2.844], [-4.015, 4.015, -1.422], [-4.015, 8.029, -1.422], [0.0, 0.0, -1.422], [0.0, 4.015, -1.422], [0.0, 8.029, -1.422], [-6.022, 4.015, 0.0], [2.007, 4.015, 0.0], [2.007, 8.029, 0.0], [-2.007, 4.015, 0.0], [-2.007, 8.029, 0.0], [-2.007, 10.037, 1.411], [-6.022, 6.022, 1.411], [2.007, 6.022, 1.411], [-2.007, 2.007, 1.411], [-2.007, 6.022, 1.411], [0.0, 10.037, 2.822], [-4.015, 6.022, 2.822], [-4.015, 10.037, 2.822], [0.0, 2.007, 2.822], [0.0, 6.022, 2.822], [-4.015, 4.015, 4.245], [-4.015, 8.029, 4.245], [0.0, 0.0, 4.245], [0.0, 4.015, 4.245], [0.0, 8.029, 4.245], [-6.024, 3.99, 5.663], [2.01, 4.029, 5.674], [2.011, 8.086, 5.68], [-2.007, 4.002, 5.692], [-2.008, 7.983, 5.685], [2.03, 6.075, 7.04], [-6.022, 6.008, 7.045], [-2.027, 9.999, 7.055], [-2.028, 5.982, 7.122], [-1.991, 2.035, 7.153], [0.044, 6.006, 8.48], [-4.067, 5.938, 8.526], [-4.013, 10.076, 8.505], [-4.066, 2.043, 8.538], [0.057, 1.999, 8.568], [-4.437, 8.013, 9.781], [-0.036, 8.029, 9.855], [0.638, 4.031, 9.898], [-7.606, 4.01, 10.045], [-4.685, 3.981, 10.08], [-2.88, 7.805, 11.94], [-0.886, 1.691, 12.008], [-3.599, 2.182, 12.051], [-5.778, 8.19, 12.04], [-2.388, 10.521, 12.064], [2.808, 6.964, 12.062], [-6.115, 5.376, 12.091], [-3.289, 4.983, 12.101], [-0.577, 4.518, 12.138], [-0.022, 7.378, 12.235], [-4.481, 6.598, 14.02], [-4.055, 9.362, 14.027], [0.698, 2.944, 14.05], [-4.884, 3.764, 14.054], [1.155, 5.729, 14.056], [-7.679, 4.144, 14.057], [-1.233, 8.988, 14.07], [1.598, 8.574, 14.076], [-1.691, 6.198, 14.065], [-2.104, 3.349, 14.09], [-6.063, 5.364, 16.042], [-2.48, 10.582, 16.051], [-2.871, 7.778, 16.052], [-3.272, 4.961, 16.052], [-0.848, 1.757, 16.068], [2.753, 6.971, 16.055], [-5.68, 8.169, 16.041], [-3.68, 2.142, 16.07], [-0.051, 7.366, 16.051], [-0.464, 4.57, 16.052], [-7.68, 4.154, 18.039], [-4.073, 9.375, 18.052], [-4.472, 6.579, 18.051], [-4.872, 3.762, 18.046], [1.551, 8.573, 18.053], [1.148, 5.767, 18.048], [0.742, 2.963, 18.046], [-1.264, 8.969, 18.054], [-1.668, 6.176, 18.044], [-2.067, 3.364, 18.056], [2.756, 6.958, 20.046], [-5.686, 8.176, 20.055], [-6.081, 5.377, 20.019], [-2.462, 10.567, 20.038], [-0.046, 7.386, 20.058], [-0.458, 4.586, 20.036], [-0.866, 1.744, 20.028], [-2.865, 7.769, 20.071], [-3.258, 4.978, 20.047], [-3.674, 2.15, 20.037]]}, "structure_relaxed_in_r2scan": {"lattice_angstrom": [[4.015, 8.029, 0.0], [-8.029, 4.015, 0.0], [4.768, 1.855, 38.863]], "species": ["Al", "Al", "Al", "Al", "Al", "Al", "Al", "Al", "Al", "Al", "Ga", "Ga", "Al", "Al", "Al", "Al", "Al", "Al", "Al", "Al", "Ga", "Al", "Ga", "Ga", "Al", "As", "As", "As", "As", "As", "Al", "Al", "Al", "Al", "Al", "As", "As", "As", "As", "As", "Ga", "Ga", "Ga", "Ga", "Ga", "As", "As", "As", "As", "As", "Al", "Al", "Al", "Al", "Al", "As", "As", "As", "As", "As", "Ga", "Ga", "Ga", "Ga", "Ga", "As", "As", "As", "As", "As", "Al", "Al", "Al", "Al", "Al", "As", "As", "As", "As", "As", "Ga", "Ga", "Ga", "Ga", "Ga", "As", "As", "As", "As", "As", "Al", "Al", "Al", "Al", "Al", "As", "As", "As", "As", "As", "Al", "Ga", "Ga", "Al", "Ga", "Ga", "Al", "Al", "Al", "Al", "Al", "Al", "Al", "Al", "Al", "Al", "Al", "Al", "Al", "Al", "Al", "Al", "Al", "Al", "Al", "Al", "Al", "Al", "Al", "Al", "Al", "Al", "Al", "Al", "Al", "Al", "Al", "Al", "Al", "Al", "Al", "Al", "Al", "Al", "Al", "Al", "Al", "Al", "Al", "Al", "Al", "Al", "Al", "Al", "Al"], "cartesian_positions_angstrom": [[2.39, 5.947, -16.917], [-0.43, 6.307, -16.889], [-2.818, 9.532, -16.881], [-0.005, 9.138, -16.892], [-0.838, 3.504, -16.836], [-6.054, 7.126, -16.792], [-1.188, 0.706, -16.825], [-3.264, 6.704, -16.831], [-3.663, 3.903, -16.827], [-6.431, 4.315, -16.804], [-4.462, 8.45, -15.008], [-1.575, 7.876, -14.973], [-4.013, 11.132, -14.897], [0.732, 4.768, -14.909], [-5.252, 2.643, -14.86], [-7.658, 5.93, -14.797], [-2.479, 2.259, -14.853], [1.205, 7.499, -14.985], [-2.043, 5.068, -14.882], [-4.798, 5.542, -14.738], [0.051, 3.532, -12.725], [-0.02, 8.715, -12.909], [0.043, 0.393, -12.667], [-4.076, 7.466, -12.755], [-3.978, 3.844, -12.797], [-1.994, 8.031, -11.454], [1.95, 8.096, -11.4], [-6.008, 7.965, -11.294], [-1.969, 3.976, -11.352], [-5.978, 4.023, -11.29], [2.004, 6.049, -9.987], [-1.942, 6.045, -9.977], [-2.077, 10.004, -9.948], [-2.016, 1.994, -9.884], [-5.992, 6.002, -9.844], [0.025, 6.024, -8.528], [-0.044, 10.029, -8.525], [-4.051, 10.041, -8.518], [-3.946, 6.018, -8.514], [-0.001, 1.999, -8.48], [-4.008, 4.007, -7.098], [-0.004, 8.032, -7.099], [-4.01, 8.027, -7.099], [0.008, 4.018, -7.09], [-4.021, 12.038, -7.076], [-6.018, 4.015, -5.671], [2.015, 4.013, -5.67], [1.998, 8.028, -5.665], [-2.003, 4.013, -5.671], [-2.007, 8.031, -5.67], [-2.007, 10.037, -4.256], [-6.022, 6.022, -4.256], [2.007, 6.022, -4.256], [-2.007, 2.007, -4.256], [-2.007, 6.022, -4.256], [0.0, 10.037, -2.844], [-4.015, 6.022, -2.844], [-4.015, 10.037, -2.844], [0.0, 2.007, -2.844], [0.0, 6.022, -2.844], [-4.015, 4.015, -1.422], [-4.015, 8.029, -1.422], [0.0, 0.0, -1.422], [0.0, 4.015, -1.422], [0.0, 8.029, -1.422], [-6.022, 4.015, 0.0], [2.007, 4.015, 0.0], [2.007, 8.029, 0.0], [-2.007, 4.015, 0.0], [-2.007, 8.029, 0.0], [-2.007, 10.037, 1.411], [-6.022, 6.022, 1.411], [2.007, 6.022, 1.411], [-2.007, 2.007, 1.411], [-2.007, 6.022, 1.411], [0.0, 10.037, 2.822], [-4.015, 6.022, 2.822], [-4.015, 10.037, 2.822], [0.0, 2.007, 2.822], [0.0, 6.022, 2.822], [-4.015, 4.015, 4.245], [-4.015, 8.029, 4.245], [0.0, 0.0, 4.245], [0.0, 4.015, 4.245], [0.0, 8.029, 4.245], [-6.021, 3.993, 5.656], [2.012, 4.025, 5.662], [2.012, 8.086, 5.67], [-2.007, 4.005, 5.678], [-2.008, 7.987, 5.67], [2.045, 6.071, 7.039], [-6.014, 6.011, 7.055], [-2.014, 9.995, 7.058], [-2.03, 5.987, 7.113], [-1.983, 2.041, 7.149], [0.047, 5.992, 8.45], [-4.056, 5.951, 8.527], [-3.998, 10.093, 8.5], [-4.05, 2.053, 8.533], [0.062, 1.999, 8.563], [-4.376, 8.032, 9.791], [0.002, 8.014, 9.832], [0.621, 4.037, 9.898], [-7.632, 4.029, 10.06], [-4.662, 3.982, 10.097], [-2.888, 7.796, 11.99], [-0.863, 1.706, 12.066], [-3.65, 2.168, 12.109], [-5.768, 8.184, 12.04], [-2.416, 10.551, 12.087], [2.776, 6.988, 12.055], [-6.102, 5.376, 12.082], [-3.288, 4.952, 12.127], [-0.567, 4.518, 12.139], [-0.064, 7.374, 12.21], [-4.492, 6.598, 14.015], [-4.066, 9.364, 14.012], [0.708, 2.944, 14.053], [-4.879, 3.771, 14.077], [1.144, 5.735, 14.035], [-7.675, 4.139, 14.061], [-1.263, 8.98, 14.07], [1.573, 8.56, 14.065], [-1.704, 6.182, 14.067], [-2.102, 3.34, 14.073], [-6.078, 5.37, 16.06], [-2.478, 10.581, 16.059], [-2.888, 7.772, 16.052], [-3.287, 4.962, 16.054], [-0.859, 1.751, 16.067], [2.761, 6.951, 16.048], [-5.693, 8.163, 16.039], [-3.688, 2.146, 16.064], [-0.053, 7.364, 16.051], [-0.467, 4.573, 16.057], [-7.685, 4.157, 18.034], [-4.088, 9.374, 18.027], [-4.48, 6.561, 18.031], [-4.879, 3.754, 18.041], [1.54, 8.567, 18.033], [1.144, 5.761, 18.025], [0.734, 2.97, 18.036], [-1.278, 8.979, 18.049], [-1.67, 6.176, 18.041], [-2.076, 3.361, 18.036], [2.743, 6.958, 20.021], [-5.687, 8.171, 20.012], [-6.072, 5.382, 19.994], [-2.474, 10.574, 20.012], [-0.063, 7.372, 20.038], [-0.471, 4.574, 20.02], [-0.88, 1.744, 20.012], [-2.883, 7.771, 20.046], [-3.267, 4.978, 20.011], [-3.69, 2.149, 20.009]]}}, {"contact_face": "(110)", "contact_strains_percent": [0.5, -5.2], "area_angstrom2": 64.5, "formula": "Al67As32Ga23", "electron_barrier_eV": 0.91, "hole_barrier_eV": 0.82, "interface_energy_J_per_m2": 0.79, "k_mesh": [4, 4, 1], "largest_force_eV_per_angstrom": 0.073, "relaxation_settled": true, "thickest_mixed_layer_angstrom": 0.0, "contact_atoms": 51, "contact_atoms_over_3.6_angstrom_from_the_semiconductors": 28, "structure_from_the_learned_potential": {"lattice_angstrom": [[8.029, 0.0, 0.0], [0.0, 8.029, 0.0], [2.016, 0.432, 37.993]], "species": ["Al", "Al", "Al", "Al", "Al", "Al", "Al", "Al", "Al", "Al", "Al", "Al", "Al", "Al", "Al", "Al", "Al", "Ga", "Ga", "Ga", "Ga", "Ga", "As", "As", "As", "As", "Al", "Al", "Al", "Al", "As", "As", "As", "As", "Ga", "Ga", "Ga", "Ga", "As", "As", "As", "As", "Al", "Al", "Al", "Al", "As", "As", "As", "As", "Ga", "Ga", "Ga", "Ga", "As", "As", "As", "As", "Al", "Al", "Al", "Al", "As", "As", "As", "As", "Ga", "Ga", "Ga", "Ga", "As", "As", "As", "As", "Al", "Al", "Al", "Al", "As", "As", "As", "As", "Ga", "Ga", "Ga", "Al", "Ga", "Al", "Ga", "Al", "Al", "Ga", "Al", "Al", "Al", "Al", "Al", "Al", "Al", "Al", "Al", "Al", "Al", "Al", "Al", "Al", "Al", "Al", "Al", "Al", "Al", "Al", "Al", "Al", "Al", "Al", "Al", "Al", "Al", "Al", "Al", "Al"], "cartesian_positions_angstrom": [[4.014, 6.06, -17.795], [0.0, 6.063, -17.789], [0.001, 3.39, -17.758], [4.015, 3.388, -17.752], [4.014, 0.703, -17.744], [0.001, 0.704, -17.744], [6.024, 4.736, -16.269], [2.008, 4.737, -16.268], [6.019, 7.396, -16.256], [2.013, 7.396, -16.254], [6.025, 2.054, -16.249], [2.007, 2.055, -16.248], [0.0, 3.366, -14.907], [4.016, 6.068, -14.901], [0.0, 6.062, -14.895], [0.002, 0.732, -14.886], [4.017, 0.756, -14.883], [4.017, 3.366, -14.881], [4.017, 7.468, -12.677], [0.004, 4.645, -12.671], [0.002, 7.445, -12.664], [4.019, 4.644, -12.666], [6.026, 4.102, -11.362], [2.011, 4.102, -11.363], [6.024, 7.957, -11.348], [2.011, 7.957, -11.348], [6.022, 2.018, -10.016], [2.009, 2.018, -10.016], [6.021, 6.026, -9.838], [2.011, 6.026, -9.838], [4.016, 2.014, -8.582], [0.001, 2.013, -8.583], [0.001, 6.024, -8.461], [4.016, 6.025, -8.456], [0.002, 0.027, -7.093], [4.017, 0.029, -7.091], [0.002, 3.995, -7.09], [4.016, 3.995, -7.088], [6.025, 0.013, -5.669], [6.024, 4.003, -5.668], [2.009, 0.013, -5.669], [2.009, 4.003, -5.667], [6.022, 6.022, -4.256], [6.022, 2.007, -4.256], [2.007, 6.022, -4.256], [2.007, 2.007, -4.256], [0.0, 6.022, -2.844], [0.0, 2.007, -2.844], [4.015, 6.022, -2.844], [4.015, 2.007, -2.844], [0.0, 0.0, -1.422], [0.0, 4.015, -1.422], [4.015, 0.0, -1.422], [4.015, 4.015, -1.422], [6.022, 0.0, 0.0], [6.022, 4.015, 0.0], [2.007, 0.0, 0.0], [2.007, 4.015, 0.0], [6.022, 6.022, 1.411], [6.022, 2.007, 1.411], [2.007, 6.022, 1.411], [2.007, 2.007, 1.411], [0.0, 6.022, 2.822], [0.0, 2.007, 2.822], [4.015, 6.022, 2.822], [4.015, 2.007, 2.822], [0.0, 0.0, 4.245], [0.0, 4.015, 4.245], [4.015, 0.0, 4.245], [4.015, 4.015, 4.245], [6.022, -0.012, 5.661], [6.02, 4.021, 5.689], [2.009, -0.012, 5.667], [2.01, 4.015, 5.693], [6.011, 1.988, 7.061], [2.012, 1.985, 7.076], [2.006, 6.031, 7.101], [6.024, 6.037, 7.1], [8.017, 1.984, 8.465], [4.02, 1.91, 8.506], [4.017, 6.02, 8.542], [8.028, 6.066, 8.545], [0.019, 3.994, 9.901], [4.005, 3.945, 9.912], [0.018, 0.048, 10.065], [4.023, 7.983, 10.09], [6.025, 3.857, 11.523], [2.004, 3.816, 11.57], [6.029, 1.14, 11.608], [1.99, 1.084, 11.624], [6.018, 6.524, 11.672], [2.048, 6.472, 11.753], [8.016, 5.152, 13.007], [4.018, 2.474, 13.007], [4.031, 7.837, 13.051], [8.026, 7.825, 13.042], [-0.003, 2.474, 13.019], [4.045, 5.144, 13.036], [2.01, 3.814, 14.454], [6.031, 3.813, 14.468], [2.013, 1.136, 14.497], [6.025, 1.142, 14.516], [6.025, 6.496, 14.529], [2.016, 6.489, 14.546], [0.016, 2.48, 15.922], [4.011, 2.481, 15.921], [0.007, 5.147, 15.919], [4.019, 5.147, 15.925], [0.008, 7.832, 15.92], [4.019, 7.833, 15.929], [6.03, 3.813, 17.36], [2.014, 3.813, 17.365], [6.03, 6.491, 17.372], [2.013, 6.49, 17.382], [6.03, 1.147, 17.37], [2.013, 1.144, 17.373], [4.022, 5.15, 18.823], [0.008, 5.149, 18.822], [4.025, 7.839, 18.822], [0.005, 7.839, 18.825], [4.022, 2.479, 18.837], [0.008, 2.479, 18.839]]}, "structure_relaxed_in_r2scan": {"lattice_angstrom": [[8.029, 0.0, 0.0], [0.0, 8.029, 0.0], [2.011, 0.425, 38.148]], "species": ["Al", "Al", "Al", "Al", "Al", "Al", "Al", "Al", "Al", "Al", "Al", "Al", "Al", "Al", "Al", "Al", "Al", "Ga", "Ga", "Ga", "Ga", "Ga", "As", "As", "As", "As", "Al", "Al", "Al", "Al", "As", "As", "As", "As", "Ga", "Ga", "Ga", "Ga", "As", "As", "As", "As", "Al", "Al", "Al", "Al", "As", "As", "As", "As", "Ga", "Ga", "Ga", "Ga", "As", "As", "As", "As", "Al", "Al", "Al", "Al", "As", "As", "As", "As", "Ga", "Ga", "Ga", "Ga", "As", "As", "As", "As", "Al", "Al", "Al", "Al", "As", "As", "As", "As", "Ga", "Ga", "Ga", "Al", "Ga", "Al", "Ga", "Al", "Al", "Ga", "Al", "Al", "Al", "Al", "Al", "Al", "Al", "Al", "Al", "Al", "Al", "Al", "Al", "Al", "Al", "Al", "Al", "Al", "Al", "Al", "Al", "Al", "Al", "Al", "Al", "Al", "Al", "Al", "Al", "Al"], "cartesian_positions_angstrom": [[4.014, 6.067, -17.843], [0.001, 6.063, -17.855], [0.001, 3.388, -17.842], [4.014, 3.391, -17.839], [4.013, 0.694, -17.818], [0.002, 0.698, -17.821], [6.023, 4.734, -16.315], [2.004, 4.734, -16.315], [6.02, 7.388, -16.3], [2.009, 7.389, -16.298], [6.024, 2.043, -16.282], [2.005, 2.044, -16.277], [-0.001, 3.364, -14.917], [4.014, 6.06, -14.886], [-0.0, 6.061, -14.884], [-0.003, 0.72, -14.896], [4.018, 0.746, -14.894], [4.017, 3.358, -14.9], [4.015, 7.466, -12.672], [-0.002, 4.642, -12.67], [-0.001, 7.444, -12.66], [4.014, 4.642, -12.669], [6.02, 4.088, -11.352], [2.008, 4.088, -11.354], [6.02, 7.968, -11.336], [2.008, 7.968, -11.337], [6.02, 2.015, -9.999], [2.008, 2.015, -9.999], [6.018, 6.024, -9.845], [2.01, 6.024, -9.846], [4.014, 2.015, -8.56], [-0.0, 2.014, -8.563], [-0.0, 6.022, -8.458], [4.014, 6.024, -8.451], [0.0, 0.023, -7.093], [4.015, 0.025, -7.089], [0.0, 3.997, -7.088], [4.015, 3.998, -7.086], [6.023, 0.012, -5.671], [6.023, 4.004, -5.669], [2.006, 0.012, -5.671], [2.007, 4.004, -5.669], [6.022, 6.022, -4.256], [6.022, 2.007, -4.256], [2.007, 6.022, -4.256], [2.007, 2.007, -4.256], [0.0, 6.022, -2.844], [0.0, 2.007, -2.844], [4.015, 6.022, -2.844], [4.015, 2.007, -2.844], [0.0, 0.0, -1.422], [0.0, 4.015, -1.422], [4.015, 0.0, -1.422], [4.015, 4.015, -1.422], [6.022, 0.0, 0.0], [6.022, 4.015, 0.0], [2.007, 0.0, 0.0], [2.007, 4.015, 0.0], [6.022, 6.022, 1.411], [6.022, 2.007, 1.411], [2.007, 6.022, 1.411], [2.007, 2.007, 1.411], [0.0, 6.022, 2.822], [0.0, 2.007, 2.822], [4.015, 6.022, 2.822], [4.015, 2.007, 2.822], [0.0, 0.0, 4.245], [0.0, 4.015, 4.245], [4.015, 0.0, 4.245], [4.015, 4.015, 4.245], [6.022, -0.009, 5.649], [6.021, 4.014, 5.668], [2.008, -0.009, 5.648], [2.009, 4.01, 5.672], [6.014, 1.991, 7.064], [2.013, 1.986, 7.07], [2.013, 6.028, 7.081], [6.023, 6.027, 7.08], [8.025, 1.978, 8.465], [4.017, 1.926, 8.486], [4.021, 6.03, 8.507], [8.032, 6.049, 8.5], [0.039, 4.002, 9.89], [3.984, 3.969, 9.885], [-0.0, 0.01, 10.046], [4.03, 7.992, 10.06], [6.025, 3.868, 11.484], [2.014, 3.836, 11.573], [6.018, 1.198, 11.553], [1.997, 1.131, 11.596], [6.032, 6.543, 11.553], [2.032, 6.5, 11.558], [8.009, 5.174, 13.044], [4.012, 2.483, 13.067], [4.033, 7.84, 13.036], [8.021, 7.839, 13.038], [0.002, 2.485, 13.064], [4.052, 5.174, 13.057], [2.01, 3.824, 14.515], [6.027, 3.814, 14.511], [2.014, 1.154, 14.544], [6.023, 1.152, 14.542], [6.026, 6.494, 14.55], [2.014, 6.495, 14.529], [0.009, 2.487, 15.95], [4.015, 2.489, 15.956], [0.008, 5.146, 15.948], [4.015, 5.148, 15.953], [0.006, 7.837, 15.936], [4.019, 7.837, 15.948], [6.029, 3.81, 17.376], [2.011, 3.812, 17.383], [6.027, 6.485, 17.423], [2.011, 6.489, 17.424], [6.028, 1.141, 17.422], [2.01, 1.143, 17.42], [4.021, 5.136, 18.906], [0.002, 5.133, 18.902], [4.024, 7.832, 18.92], [-0.001, 7.832, 18.926], [4.021, 2.474, 18.914], [0.004, 2.473, 18.916]]}}], "notes_on_the_results": {"notes": ["along (001) this ordered alloy is a stack of pure planes, and the search tried only three of each face's four endings, so which parent compound's layer meets the contact, and a surplus of up to a plane, may come from that limit or from only a slight preference"]}, "run_times": ["structure search with the learned potential PET-MAD, 6 runs (116 to 157 atoms): 441 to 779 s each on 16 vCPUs (AMD EPYC, Intel Xeon).", "r²SCAN relaxation in our DFT code, 4 runs (116 to 155 atoms): 83 to 118 s each on 16 vCPUs (AMD EPYC, Intel Xeon).", "r²SCAN single point in our DFT code (116 atoms): 263 s on 16 vCPUs (AMD EPYC).", "r²SCAN single point in our DFT code, 3 runs (117 to 155 atoms): 66 to 177 s each on 16 vCPUs (AMD EPYC, Intel Xeon)."]}